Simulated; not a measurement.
{"formula": "Rb2Cd2Te2Se", "space_group": "C2/m", "property": "spin–orbit splittings at the band edges", "method": {"name": "r²SCAN with spin–orbit coupling", "program": "dft", "known_error": "In our tests on 11 semiconductors with no atom heavier than tellurium, r²SCAN's split-off energies were typically 5% under the measured ones (in Carrier and Wei, arXiv:cond-mat/0403409), while its gaps are usually too narrow, and its spin splittings have had only one test against measurement (Sakano et al., arXiv:1205.3005)."}, "notes": ["The bands, and so the gap, were made self-consistent with spin–orbit coupling, with no atom moved.", "The crystal has an inversion, which with time reversal keeps every level twofold, so no band's spins are split.", "The remaining notes are on the crystal's structure and ground state.", "The gap in r²SCAN+rVV10 is typically 20 to 30% too narrow, by our tests.", "With spin–orbit coupling a gap in r²SCAN+rVV10 is usually too narrow, so it needn't be nearer the real one than the gap without."], "values": {"r²SCAN_gap_without_the_coupling_eV": 1.86, "r²SCAN_gap_with_the_coupling_eV": 1.72, "valence_top_at": "Γ", "conduction_bottom_at": "Γ", "valence_spin_splitting_meV": 0, "valence_spin_splitting_coefficient_α_eV_Å": 0, "conduction_spin_splitting_meV": 0, "conduction_spin_splitting_coefficient_α_eV_Å": 0}, "structure": {"cell": {"a": 14.83, "b": 4.605, "c": 8.654, "beta": 122.02}, "sites": [["Rb", "4i", 0.4423, 0, 0.6802], ["Cd", "4i", 0.1941, 0, 0.0775], ["Te", "4i", 0.1834, 0, 0.7276], ["Se", "2a", 0, 0, 0]], "relaxed_in": "r²SCAN+rVV10", "starting_structure": "a calculated one from the Alexandria database"}, "ground_state": {"method": "r²SCAN+rVV10", "program": "dft", "energy_above_hull_meV_per_atom": 20, "magnetic_order": "none"}, "notes_on_the_results": {"notes": ["Without the coupling, the valence edge at Γ has three levels within 235 meV. With it, the second pair of levels there lies 127 meV lower than the first, and the third 621 meV lower. The closest fit to one threefold level has a split-off energy of 533 meV. That doesn't count as a value, since without the coupling another level lies 662 meV lower, and the coupling here may be strong enough to mingle the two.", "Without the coupling, the conduction edge isn't a threefold level that lies clear of the other bands, so it gets no split-off energy."]}, "run_times": {"this_property": ["r²SCAN single point, 2 runs (7 atoms): 12 s (45 k-points) and 30 s (189 k-points) on 4 vCPUs (Intel Xeon).", "r²SCAN single point with band energies, 3 runs (7 atoms, 45 k-points): from 12 s (bands at 10 k-points) to 31 s (bands at 100 k-points) on 4 vCPUs (Intel Xeon), summing to 64 s.", "r²SCAN+SOC single point with band energies (7 atoms, 45 k-points, with a search for the band edges over many further k-points): 7 s on 16 vCPUs (AMD EPYC).", "Together these used 8.9 vCPU-minutes."]}}